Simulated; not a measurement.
{"formula": "KPaOS2", "space_group": "P4/mmm", "property": "spin–orbit splittings at the band edges", "method": {"name": "r²SCAN with spin–orbit coupling", "program": "dft", "known_error": "In our tests on 11 semiconductors with no atom heavier than tellurium, r²SCAN's split-off energies were typically 5% under the measured ones (in Carrier and Wei, arXiv:cond-mat/0403409), while its gaps are usually too narrow, and its spin splittings have had only one test against measurement (Sakano et al., arXiv:1205.3005)."}, "notes": ["The bands, and so the gap, were made self-consistent with spin–orbit coupling, with no atom moved.", "The crystal has an inversion, which with time reversal keeps every level twofold, so no band's spins are split.", "The remaining notes are on the crystal's structure and ground state.", "Few compounds of Pa have been made, so a missing competing phase is likelier than usual.", "The gap in r²SCAN is typically 20 to 30% too narrow, by our tests.", "With spin–orbit coupling a gap in r²SCAN is usually too narrow, so it needn't be nearer the real one than the gap without."], "values": {"r²SCAN_gap_without_the_coupling_eV": 1.67, "r²SCAN_gap_with_the_coupling_eV": 1.39, "valence_top_at": "A", "conduction_bottom_at": "A", "valence_spin_splitting_meV": 0, "valence_spin_splitting_coefficient_α_eV_Å": 0, "conduction_spin_splitting_meV": 0, "conduction_spin_splitting_coefficient_α_eV_Å": 0}, "structure": {"cell": {"a": 5.352, "c": 4.194}, "sites": [["K", "1a", 0, 0, 0], ["Pa", "1d", 0.5, 0.5, 0.5], ["O", "1c", 0.5, 0.5, 0], ["S", "2e", 0, 0.5, 0.5]], "relaxed_in": "r²SCAN", "starting_structure": "a calculated one from the Alexandria database"}, "ground_state": {"method": "r²SCAN", "program": "dft", "energy_above_hull_meV_per_atom": 0, "magnetic_order": "none"}, "notes_on_the_results": {"notes": ["Without the coupling, neither edge is a threefold level that lies clear of the other bands, so no split-off energy is given."]}, "run_times": {"this_property": ["r²SCAN+SOC single point with band energies (5 atoms, 72 k-points, with a search for the band edges over many further k-points): 6 s on 16 vCPUs (AMD EPYC)."]}}